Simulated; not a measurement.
{"series": "Ions by the loss of Cl from GeHₙFCl, in the gas", "what_changes": "the number of H ligands, n", "about": "These values are gathered from the members' own records, and the series may have further members that aren't given here. A pair of members is compared in the methods that have both. The methods disagree on it if two put it in opposite orders, each by more than any stated margin, and it's otherwise too close to tell if one is within that margin. Signs are counted likewise. A percentage is null where the mean size is within the margin. Agreement between methods doesn't show that they're right.", "quantities": [{"quantity": "the threshold at 0 K of dissociative attachment, with the electron on what is lost, in eV", "methods_and_checks": ["A threshold is the least energy that an electron has to bring for the parts at rest, with no barrier or resonance calculated, and a negative one means that the step gives out energy. Single points in PySCF, in a triple-zeta basis with diffuse functions (quadruple zeta for CCSD(T)), on ωB97X-D3(BJ) structures, with a shared spin–orbit shift and, unless the value is vertical, zero-point energy. A member may never have been made. Each ion has the lowest form that any start reached. Other isomers weren't searched for, and may lie lower. Thresholds of attachment aren't checked against measurements."], "members": [{"member": "e⁻ + GeFCl → GeF + Cl⁻", "ωB97M-V": 0.64, "PBE0-D3(BJ)": 0.7, "r²SCAN-D4": 0.71, "B2GP-PLYP-D3(BJ)": 0.68, "CCSD(T)": 0.67}, {"member": "e⁻ + GeHFCl → GeHF + Cl⁻", "ωB97M-V": -1.07, "PBE0-D3(BJ)": -0.84, "r²SCAN-D4": -0.76, "B2GP-PLYP-D3(BJ)": -0.95, "CCSD(T)": -1.02}, {"member": "e⁻ + GeH2FCl → GeH2F + Cl⁻", "ωB97M-V": 0.59, "PBE0-D3(BJ)": 0.63, "r²SCAN-D4": 0.58, "B2GP-PLYP-D3(BJ)": 0.66, "CCSD(T)": 0.69}], "agreement": {"margin": 0.05, "all methods": {"on_each_member's_sign": {"agree": 3, "disagree": 0}, "on_each_pair's_order": {"agree": 2, "disagree": 0, "too_close_to_tell": 1}}, "PBE0-D3(BJ) against ωB97M-V": {"on_each_member's_sign": {"agree": 3, "disagree": 0}, "on_each_pair's_order": {"agree": 2, "disagree": 0, "too_close_to_tell": 1}, "mean_difference": 0.11, "mean_absolute_difference_as_percent_of_the_mean_size": 14.3, "mean_absolute_difference_in_changes_between_members_as_percent_of_their_mean_size": 11.1}, "r²SCAN-D4 against ωB97M-V": {"on_each_member's_sign": {"agree": 3, "disagree": 0}, "on_each_pair's_order": {"agree": 2, "disagree": 0, "too_close_to_tell": 1}, "mean_difference": 0.123, "mean_absolute_difference_as_percent_of_the_mean_size": 17.0, "mean_absolute_difference_in_changes_between_members_as_percent_of_their_mean_size": 18.7}, "B2GP-PLYP-D3(BJ) against ωB97M-V": {"on_each_member's_sign": {"agree": 3, "disagree": 0}, "on_each_pair's_order": {"agree": 2, "disagree": 0, "too_close_to_tell": 1}, "mean_difference": 0.0767, "mean_absolute_difference_as_percent_of_the_mean_size": 10.0, "mean_absolute_difference_in_changes_between_members_as_percent_of_their_mean_size": 4.7}, "CCSD(T) against ωB97M-V": {"on_each_member's_sign": {"agree": 3, "disagree": 0}, "on_each_pair's_order": {"agree": 2, "disagree": 0, "too_close_to_tell": 1}, "mean_difference": 0.06, "mean_absolute_difference_as_percent_of_the_mean_size": 7.8, "mean_absolute_difference_in_changes_between_members_as_percent_of_their_mean_size": 4.1}}}, {"quantity": "the threshold at 0 K of dissociative ionisation, in eV", "methods_and_checks": ["A threshold is the least energy that an electron has to bring for the parts at rest, with no barrier or resonance calculated, and a negative one means that the step gives out energy. Single points in PySCF, in a triple-zeta basis with diffuse functions (quadruple zeta for CCSD(T)), on ωB97X-D3(BJ) structures, with a shared spin–orbit shift and, unless the value is vertical, zero-point energy. A member may never have been made. Each ion has the lowest form that any start reached. Other isomers weren't searched for, and may lie lower. The check that follows covers only the members that are marked as within it. On 16 measured thresholds of dissociative ionisation (of halomethanes, three hydrides and three carbonyls), ωB97M-V is off by a mean of 0.25 eV (2.1%), which passes the limit of 3% that was set beforehand, as do its trends."], "members": [{"member": "e⁻ + GeFCl → GeF⁺ + Cl + 2 e⁻", "ωB97M-V": 11.65, "PBE0-D3(BJ)": 11.79, "r²SCAN-D4": 11.92, "B2GP-PLYP-D3(BJ)": 11.66, "CCSD(T)": 11.68}, {"member": "e⁻ + GeHFCl → GeHF⁺ + Cl + 2 e⁻", "ωB97M-V": 12.25, "PBE0-D3(BJ)": 12.34, "r²SCAN-D4": 12.43, "B2GP-PLYP-D3(BJ)": 12.24, "CCSD(T)": 12.31}, {"member": "e⁻ + GeH2FCl → GeH2F⁺ + Cl + 2 e⁻", "ωB97M-V": 12.39, "PBE0-D3(BJ)": 12.45, "r²SCAN-D4": 12.53, "B2GP-PLYP-D3(BJ)": 12.38, "CCSD(T)": 12.44}], "agreement": {"margin": 0.05, "all methods": {"on_each_member's_sign": {"agree": 3, "disagree": 0}, "on_each_pair's_order": {"agree": 3, "disagree": 0}}, "PBE0-D3(BJ) against ωB97M-V": {"on_each_member's_sign": {"agree": 3, "disagree": 0}, "on_each_pair's_order": {"agree": 3, "disagree": 0}, "mean_difference": 0.0967, "mean_absolute_difference_as_percent_of_the_mean_size": 0.8, "mean_absolute_difference_in_changes_between_members_as_percent_of_their_mean_size": 10.8}, "r²SCAN-D4 against ωB97M-V": {"on_each_member's_sign": {"agree": 3, "disagree": 0}, "on_each_pair's_order": {"agree": 3, "disagree": 0}, "mean_difference": 0.197, "mean_absolute_difference_as_percent_of_the_mean_size": 1.6, "mean_absolute_difference_in_changes_between_members_as_percent_of_their_mean_size": 17.6}, "B2GP-PLYP-D3(BJ) against ωB97M-V": {"on_each_member's_sign": {"agree": 3, "disagree": 0}, "on_each_pair's_order": {"agree": 3, "disagree": 0}, "mean_difference": -0.00333, "mean_absolute_difference_as_percent_of_the_mean_size": 0.1, "mean_absolute_difference_in_changes_between_members_as_percent_of_their_mean_size": 2.7}, "CCSD(T) against ωB97M-V": {"on_each_member's_sign": {"agree": 3, "disagree": 0}, "on_each_pair's_order": {"agree": 3, "disagree": 0}, "mean_difference": 0.0467, "mean_absolute_difference_as_percent_of_the_mean_size": 0.4, "mean_absolute_difference_in_changes_between_members_as_percent_of_their_mean_size": 4.1}}}, {"quantity": "the threshold at 0 K of dissociative attachment, with the electron on what remains, in eV", "methods_and_checks": ["A threshold is the least energy that an electron has to bring for the parts at rest, with no barrier or resonance calculated, and a negative one means that the step gives out energy. Single points in PySCF, in a triple-zeta basis with diffuse functions (quadruple zeta for CCSD(T)), on ωB97X-D3(BJ) structures, with a shared spin–orbit shift and, unless the value is vertical, zero-point energy. A member may never have been made. Each ion has the lowest form that any start reached. Other isomers weren't searched for, and may lie lower. Thresholds of attachment aren't checked against measurements."], "members": [{"member": "e⁻ + GeFCl → GeF⁻ + Cl", "ωB97M-V": 3.32, "PBE0-D3(BJ)": 3.18, "r²SCAN-D4": 3.16, "B2GP-PLYP-D3(BJ)": 3.27, "CCSD(T)": 3.22}, {"member": "e⁻ + GeHFCl → GeHF⁻ + Cl", "ωB97M-V": 1.62, "PBE0-D3(BJ)": 1.66, "r²SCAN-D4": 1.71, "B2GP-PLYP-D3(BJ)": 1.66, "CCSD(T)": 1.59}, {"member": "e⁻ + GeH2FCl → GeH2F⁻ + Cl", "ωB97M-V": 2.12, "PBE0-D3(BJ)": 2.18, "r²SCAN-D4": 2.19, "B2GP-PLYP-D3(BJ)": 2.21, "CCSD(T)": 2.18}], "agreement": {"margin": 0.05, "all methods": {"on_each_member's_sign": {"agree": 3, "disagree": 0}, "on_each_pair's_order": {"agree": 3, "disagree": 0}}, "PBE0-D3(BJ) against ωB97M-V": {"on_each_member's_sign": {"agree": 3, "disagree": 0}, "on_each_pair's_order": {"agree": 3, "disagree": 0}, "mean_difference": -0.0133, "mean_absolute_difference_as_percent_of_the_mean_size": 3.4, "mean_absolute_difference_in_changes_between_members_as_percent_of_their_mean_size": 11.8}, "r²SCAN-D4 against ωB97M-V": {"on_each_member's_sign": {"agree": 3, "disagree": 0}, "on_each_pair's_order": {"agree": 3, "disagree": 0}, "mean_difference": 0.0, "mean_absolute_difference_as_percent_of_the_mean_size": 4.5, "mean_absolute_difference_in_changes_between_members_as_percent_of_their_mean_size": 14.7}, "B2GP-PLYP-D3(BJ) against ωB97M-V": {"on_each_member's_sign": {"agree": 3, "disagree": 0}, "on_each_pair's_order": {"agree": 3, "disagree": 0}, "mean_difference": 0.0267, "mean_absolute_difference_as_percent_of_the_mean_size": 2.5, "mean_absolute_difference_in_changes_between_members_as_percent_of_their_mean_size": 8.2}, "CCSD(T) against ωB97M-V": {"on_each_member's_sign": {"agree": 3, "disagree": 0}, "on_each_pair's_order": {"agree": 3, "disagree": 0}, "mean_difference": -0.0233, "mean_absolute_difference_as_percent_of_the_mean_size": 2.7, "mean_absolute_difference_in_changes_between_members_as_percent_of_their_mean_size": 9.4}}}]}